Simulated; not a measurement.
{"formula": "NaTl2SbO6", "space_group": "R3", "property": "effective masses", "method": {"name": "r²SCAN without spin–orbit coupling or phonons, as the bare bands' conductivity masses, averaged over each edge's carriers at 300 K", "program": "The DFT code and BoltzTraP2 26.3.1"}, "notes": ["A carrier's mass is the harmonic mean over directions.", "The distance to the next band is the least at one k-point, among the states within 0.1 eV of the edge.", "Spin–orbit coupling on its heavy atoms can change the masses markedly.", "Coordinates of k are in the reciprocal axes of the conventional cell."], "caution": "Some of these results are doubtful; see the notes after them.", "structure": {"cell": {"a": 5.602, "c": 14.745}, "sites": [["Na", "3a", 0, 0, 0], ["Tl", "3a", 0, 0, 0.2197], ["Tl", "3a", 0, 0, 0.7241], ["Sb", "3a", 0, 0, 0.5106], ["O", "9b", 0.0041, 0.7265, 0.5979], ["O", "9b", 0.0451, 0.346, 0.1084]], "relaxed_in": "r²SCAN", "starting_structure": "a calculated one from the Alexandria database"}, "values": {"electron_mass_mₑ": 0.25, "electron_masses_by_direction_mₑ": {"in the ab plane": 0.24, "along c": 0.26}, "electron_density_of_states_mass_mₑ": 0.24, "effective_density_of_conduction_states_at_300_K_per_cm3": 3e+18, "conduction_bottom_at": "Γ", "distance_to_the_next_conduction_band_eV": 3.13, "hole_mass_mₑ": 5.6, "hole_masses_by_direction_mₑ": {"in the ab plane": 4.7, "along c": 9.1}, "hole_density_of_states_mass_mₑ": 13, "effective_density_of_valence_states_at_300_K_per_cm3": 1.2e+21, "valence_top_at": "near k = (0.07, −0.01, 0.33)", "distance_to_the_next_valence_band_eV": 0.0}, "ground_state": {"method": "r²SCAN", "program": "dft", "energy_above_hull_meV_per_atom": 27, "magnetic_order": "none"}, "notes_on_the_results": {"notes": ["The valence band comes within 0.02 eV of its top at Γ too.", "The gap of these bands, 0.92 eV, is well under HSE06's with spin–orbit coupling, 1.71, so a light band's mass is probably too light.", "The remaining notes are on the crystal's structure and ground state.", "At its size, the gap in r²SCAN is typically 20 to 40% too narrow, by our tests, and can be under half the real one."], "on_the_method": {"known_error": "We have no test on bands as narrow as its holes', whose masses depend strongly on the functional, and whose real carriers often hop as small polarons."}}, "run_times": {"this_property": ["r²SCAN single point with band energies, 2 runs (10 atoms, 6×6×6 k-mesh): 15 s (bands at 1 k-point) and 24 s (bands at 74 k-points) on 4 vCPUs (Intel Xeon).", "r²SCAN single point with band energies, 4 runs (10 atoms, 6×6×6 k-mesh): from 11 s to 24 s (both of those: bands at 320 k-points) on 16 vCPUs (Intel Xeon), summing to 65 s.", "BoltzTraP2, band interpolation and Boltzmann transport (10 atoms, 4 bands, 592 irreducible k-points): 7 s on 4 vCPUs (AMD EPYC).", "Together these used 20 vCPU-minutes."]}}